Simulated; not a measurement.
{"material": "amorphous Al₅₆P₂₄Si₁₃La₇ oxide", "nominal_atomic_percent": {"Al": 19.96, "La": 2.5, "O": 64.35, "P": 8.56, "Si": 4.63}, "how_its_cells_were_made": "The learned potential PET-MAD-S 1.6 cooled 6 melts of about 100 atoms (starting temperature 3700 to 4500 K) at 81 to 98 K/ps, with its pressure corrected to DFT's, to 45% of their starting temperature, and then to 300 K in a few ps. VASP, in r²SCAN+rVV10 without spin, then relaxed each glass's atoms and volume at 0 K. Springs kept the hot anions from pairing. So fast a quench leaves more disorder than a real glass has, and the composition may really crystallise or unmix.", "cell": "Number 5 of 6. One cell's values scatter about the glass's.", "atoms_in_the_cell": {"Al": 20, "La": 3, "O": 65, "P": 9, "Si": 4}, "structure": {"method": "A learned potential's quench, last relaxed in r²SCAN+rVV10 by our DFT code.", "cubic_cell_side_angstrom": 10.814, "positions_angstrom": {"Al": [[5.01, 4.81, 5.05], [3.38, 8.77, 7.54], [1.23, 2.36, 4.81], [7.07, 9.08, 1.07], [9.95, 10.01, 0.5], [3.34, 8.09, 10.18], [2.0, 0.98, 2.48], [8.79, 2.47, 3.42], [9.76, 4.98, 9.58], [9.75, 7.46, 10.52], [6.73, 6.44, 2.84], [1.75, 3.68, 9.28], [10.58, 6.65, 7.08], [0.55, 8.12, 2.21], [8.12, 3.08, 8.51], [7.26, 5.88, 9.71], [5.17, 8.04, 4.89], [0.67, 9.5, 8.84], [10.2, 10.52, 3.69], [6.02, 2.15, 6.86]], "La": [[5.68, 0.95, 10.36], [5.97, 0.46, 3.66], [0.58, 4.79, 2.03]], "O": [[0.02, 2.53, 6.04], [0.55, 4.48, 10.21], [2.82, 10.4, 7.18], [6.56, 9.18, 5.1], [0.09, 9.85, 2.07], [1.62, 6.5, 6.89], [6.72, 4.99, 1.86], [9.21, 8.89, 3.84], [9.58, 7.14, 5.65], [7.31, 2.68, 0.53], [3.79, 8.73, 0.9], [1.98, 4.15, 7.59], [0.06, 8.55, 7.26], [3.32, 2.07, 2.98], [5.6, 5.22, 9.82], [3.45, 6.37, 10.46], [2.24, 8.04, 2.73], [6.68, 2.14, 8.54], [8.11, 4.78, 8.69], [10.21, 6.54, 8.83], [0.09, 10.15, 5.31], [9.33, 2.98, 9.84], [3.46, 3.95, 9.77], [0.34, 7.18, 0.78], [8.32, 6.54, 3.59], [6.42, 9.72, 7.68], [3.41, 5.16, 5.74], [8.76, 9.83, 6.59], [8.82, 0.78, 3.67], [8.6, 2.87, 6.86], [7.04, 7.36, 8.87], [9.53, 3.0, 1.82], [2.86, 4.22, 1.59], [10.16, 4.85, 6.72], [4.58, 8.51, 8.95], [4.54, 4.15, 3.49], [4.47, 1.41, 7.34], [6.42, 10.67, 1.59], [10.74, 6.99, 3.44], [3.02, 10.42, 2.45], [1.52, 1.66, 0.93], [2.18, 8.53, 8.92], [3.42, 0.65, 10.41], [4.54, 8.77, 3.37], [4.21, 0.14, 5.17], [0.74, 1.07, 3.65], [8.77, 8.71, 0.89], [2.48, 1.76, 5.88], [10.77, 0.01, 7.77], [7.04, 2.66, 3.12], [8.72, 5.97, 10.78], [6.86, 0.82, 5.97], [9.2, 3.72, 4.6], [1.6, 1.95, 9.27], [5.02, 2.91, 1.43], [10.14, 9.04, 9.81], [9.15, 0.74, 0.37], [1.22, 3.77, 3.8], [5.69, 6.38, 4.38], [6.56, 9.55, 10.22], [5.79, 3.61, 5.98], [3.81, 5.8, 8.09], [6.37, 7.69, 1.76], [1.08, 10.56, 10.29], [4.13, 8.01, 6.24]], "P": [[3.48, 0.73, 6.36], [3.4, 8.95, 2.37], [10.31, 9.88, 6.67], [1.94, 1.01, 10.41], [2.64, 5.39, 7.01], [4.11, 5.31, 9.59], [3.81, 3.41, 2.41], [9.42, 7.42, 4.17], [9.72, 3.55, 6.05]], "Si": [[7.17, 10.09, 6.31], [6.22, 8.7, 8.91], [8.96, 2.3, 0.46], [6.56, 3.43, 1.8]]}}, "density": {"method": "The volume that VASP's r²SCAN+rVV10 gave after the learned potential's quench.", "known_error": "It was 4% from the measured density (root mean square) in 45 oxide glasses and dense films.", "g_per_cm3": 3.13}, "thermal_conductivity": {"method": "Calculated by the harmonic theory of Allen and Feldman, in r²SCAN+rVV10 without spin, by our plane-wave PAW DFT code. That relaxed the cell's atoms again at its volume, to 0.003 eV/Å, and found its force constants by perturbation theory, at 500 eV and Γ. They were interpolated to 4×4×4 wavevectors, with the long-ranged forces of the Born charges. A mode's diffusivity sums its couplings to the others by the heat flux, and we gave that sum's delta function a Gaussian's standard deviation of 1.5 meV, which is four spacings of the lower half of the modes. The modes have Bose–Einstein statistics, and the structure is frozen at every temperature. Anharmonicity, the long free paths of sound waves, any electrons' heat and a film's interfaces are left out.", "known_error": "It usually reads low, and it failed its check on films. For about 55 bulk oxide glasses at room temperature, it gave a median 0.8 of the measured value, and 0.65 to 1.1 for eight in ten. About a quarter of those were measured as diffusivities, which we multiplied by our own heat capacities. For 19 oxide and nitride films the median was 0.8 too, but that range was 0.5 to 1.6, and it predicted the changes between one laboratory's films no better than assuming none. In–Zn and In–Ga–Zn oxides read 0.45 to 0.75, and no oxide of Hf or Zr could be checked. Other temperatures are nearly unchecked, and the cold values can be much lower still, as Si₃N₄'s was at 100 K.", "at_300_k_w_per_m_k": 0.912, "along_x_y_and_z_at_300_k_w_per_m_k": [0.907, 0.93, 0.898], "by_temperature_w_per_m_k": {"100 K": 0.431, "150 K": 0.613, "200 K": 0.744, "250 K": 0.84, "300 K": 0.912, "400 K": 1.01, "500 K": 1.07, "600 K": 1.1}}, "dielectric_response": {"method": "Perturbation theory in r²SCAN+rVV10 by our DFT code, on a shifted 2×2×2 mesh, with the ions' part from the harmonic modes at Γ. One soft mode can dominate that part in a cell.", "known_error": "These weren't themselves checked against measurements. In 356 oxide cells both constants were a median 2% above those of a method in VASP, whose static constant erred by about 25% against measured oxides. That one was 1.6 to 1.8 times too high for five of nine films with much La or Zr, and only 0.4 to 0.6 of the four highest measured constants, those of Nb₂O₅, SrTa₂O₆, LaLuO₃ and a bismuth borate.", "electronic_dielectric_constant": 2.64, "static_dielectric_constant": 7.2, "mean_born_charges_e": {"Al": 2.79, "La": 3.93, "O": -1.74, "P": 3.59, "Si": 3.23}}, "run_times": ["r²SCAN+rVV10 relaxation, perturbation theory with a field and Allen–Feldman sums in our DFT code (101 atoms): 460 s on 16 vCPUs (AMD EPYC)."]}